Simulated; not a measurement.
{"formula": "NbRu", "space_group": "P4/mmm", "property": "Bader charges", "method": {"name": "r²SCAN, with Bader's analysis of the density", "program": "our DFT code", "known_error": "In our tests on over 100 crystals, our DFT code's and VASP's mean charges of an element differed by 0.01 e in the median, and by about 0.3 e at most, in perchlorates, where our DFT code's match a calculation with all the electrons."}, "notes": ["A Bader charge is not an oxidation state: in a salt it's usually smaller, and in an alloy it also counts how the atoms share the space.", "Our own script averages the atoms' charges, and gives any maximum of the density on a bond between two like atoms of a non-metal or metalloid to those atoms.", "Electrons between the atoms, as in an electride, count as an atom's unless the density has a maximum there.", "The remaining notes are on the crystal's structure and ground state.", "A real form can lie above another if it is made at high pressure or temperature. DFT can also misrank two forms, as r²SCAN puts rutile above anatase, and hcp Co above bcc."], "caution": "The crystal's structure or ground state is in some doubt; see the notes after the results.", "values": {"mean_charges_e": {"Nb": 1.14, "Ru": -1.14}, "mean_basin_volumes_Å3": {"Nb": 13.3, "Ru": 18.3}}, "structure": {"cell": {"a": 3.051, "c": 3.39}, "sites": [["Nb", "1a", 0, 0, 0], ["Ru", "1d", 0.5, 0.5, 0.5]], "relaxed_in": "r²SCAN", "starting_structure": "a calculated one from the Materials Project"}, "ground_state": {"method": "r²SCAN", "program": "our DFT code", "energy_above_hull_meV_per_atom": 80, "magnetic_order": "none"}, "notes_on_the_results": {"notes": ["The remaining notes are on the crystal's structure and ground state.", "The crystal lies 80 meV per atom above another structure of this formula, one built by analogy with a form of Nb₅VRu₆, in space group Immm."]}, "run_times": {"this_property": ["Our DFT code, r²SCAN single point with Bader charges (2 atoms, 6,656 k-points): 7 s on 4 vCPUs (AMD EPYC)."]}}